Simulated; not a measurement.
{"formula": "AgIO3", "space_group": "Pbca", "property": "relaxed structure and ground state", "method": {"name": "r²SCAN+D4", "program": "dft", "in_general": "The crystal is relaxed with density functional theory in a plane-wave PAW code, using r²SCAN+D4, with spin. That is r²SCAN, a meta-GGA functional, with the D4 correction for dispersion forces. DFT starts from a learned potential's guess (PET-MAD or PET-OMat) where that lies near the starting structure, and from the starting structure too where the guess goes far. A few collinear magnetic orders are tried wherever a moment survives, and the relaxation keeps the starting symmetry unless such an order lowers it. All this is at 0 K, for perfectly ordered crystals, without zero-point energy, spin–orbit coupling or a Hubbard U. D4 adds an attraction between pairs of atoms, whose strength goes by their elements, their numbers of neighbours and their estimated charges, and a term for triples. For many elements the pairs' strength can change abruptly with the number of neighbours, which put steps of up to 40 meV per atom in the energies of their measured crystals as we scaled the cells. Such steps turned up with Be, Na, Mg, K, Ca, Cr, Mn, Fe, Co, Ni, Rb, Sr, Tc, Ru, Pd, In, Sn, Cs, Ba, Eu, Re, Os, Tl and Pb, though seldom with some of them. Smaller ones, of up to about 7 meV per atom, also turned up with some of the other elements, most often Mo and W."}, "structure": {"cell": {"a": 5.415, "b": 7.444, "c": 15.124}, "sites": [["Ag", "8c", 0.2382, 0.1529, 0.2109], ["I", "8c", 0.2214, 0.5976, 0.9185], ["O", "8c", 0.0142, 0.7094, 0.4136], ["O", "8c", 0.016, 0.5765, 0.0884], ["O", "8c", 0.1743, 0.0977, 0.8035]], "relaxed_in": "r²SCAN+D4", "starting_structure": "a calculated one from the Materials Project", "before_relaxation": {"space_group": "Pca2_1", "cell": {"a": 15.531, "b": 7.364, "c": 5.798}, "sites": [["Ag", "4a", 0.2039, 0.096, 0], ["Ag", "4a", 0.2084, 0.6339, 0.0308], ["I", "4a", 0.0837, 0.8596, 0.5249], ["I", "4a", 0.0894, 0.3648, 0.4359], ["O", "4a", 0.0824, 0.1827, 0.216], ["O", "4a", 0.0825, 0.5629, 0.2411], ["O", "4a", 0.0895, 0.0592, 0.7165], ["O", "4a", 0.0985, 0.6749, 0.7354], ["O", "4a", 0.1958, 0.867, 0.4099], ["O", "4a", 0.2065, 0.3626, 0.4809]]}}, "values": {"volume_Å3_per_atom": 15.24, "density_g_per_cm3": 6.16, "formation_energy_eV_per_atom": -0.354, "band_gap_eV": 2.73, "least_direct_gap_eV": 2.75, "magnetic_order": "none"}, "notes_on_the_results": {"notes": ["Relaxed AgIO₃: space group Pbca, 40 atoms in the primitive cell, 15.24 Å³ per atom, 6.16 g/cm³", "The crystal began in space group Pca2_1 with 40 atoms in the primitive cell, and ended within 0.03 Å of this higher symmetry.", "Neighbours: Ag has 5 O (4 at 2.35 to 2.38 and 1 at 2.92 Å) and 2 Ag at 2.95 Å [1 more O at 3.01 Å]. I has 3 O (1 at 1.82 and 2 at 1.83 Å) [IO₃ trigonal pyramid]. O1 has 1 I at 1.82 Å and 1 Ag at 2.36 Å (I–O–Ag 122°). O2 has 1 I at 1.83 Å and 1 Ag at 2.35 Å (I–O–Ag 128°). O3 has 1 I at 1.83 Å and 3 Ag (1 at 2.35, 1 at 2.38 and 1 at 2.92 Å).", "The strongest bonds, judged by their lengths, form layers, and the shortest contact between those is I–O at 2.80 Å.", "DFT ends in this structure both from the starting structure and from a learned potential's guess.", "Formation energy: −0.354 eV per atom, from fcc Ag (space group Fm-3m), solid I₂ (space group Cmce) and O₂ molecules.", "Magnetism: no moments survive from a start with parallel spins.", "Band gap (r²SCAN+D4): 2.73 eV, indirect, from a point near k = (0, 0.25, 0) to Γ. At their nearest, the two edges' k-points lie 0.21 Å⁻¹ apart. The least direct gap is 2.75 eV, at Γ. Here k is in the reciprocal axes of the conventional cell."]}, "run_times": {"this_calculation": ["The learned potential PET-MAD, first guess at the structure, which DFT may not use (40 atoms): 17 s on 4 vCPUs (AMD EPYC).", "r²SCAN+D4 single point, 2 runs (40 atoms, 18 k-points, spin-polarised): 24 to 33 s each on 16 vCPUs (AMD EPYC).", "r²SCAN+D4 relaxation, 5 runs (40 atoms): from 21 s (12 k-points, 4 steps) to 52 s (12 k-points, 10 steps) on 16 vCPUs, summing to 3.0 min.", "r²SCAN+D4 single point with band energies, 2 runs (40 atoms, 18 k-points): 18 s (bands at 11 k-points) and 51 s (bands at 36 k-points) on 16 vCPUs (AMD EPYC).", "Together these used 83 vCPU-minutes."]}}